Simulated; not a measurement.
{"formula": "Ca3Cu2O4F2", "space_group": "I4/mmm", "property": "phonon spectrum", "method": {"name": "harmonic phonons by finite displacements in r²SCAN", "program": "Our DFT code for the forces and phonopy 4.13 for the interpolation, with our own scripts for the force constants and sums", "known_error": "In our tests of r²SCAN, 11 of 136 crystals with a measured structure had an imaginary mode, and in 7 crystals whose lowest mode was at 20i to 73i cm⁻¹, VASP's lay within 9 cm⁻¹ of it."}, "notes": ["The force constants are from frozen waves at 5 distinct wavevectors, on a superlattice that is at least 7 Å across.", "Its magnetic state has less symmetry than its space group, as has any distortion that comes with it, which can split modes, and where it makes two kinds of one named point, the softer is listed.", "The LO–TO splitting is from Born charges and ε∞ found by perturbation theory in our DFT code with PBEsol+U, on the crystal as relaxed in PBEsol+U, with a U of 7 eV on Cu, so the longitudinal modes and the highest frequency are less sure than the rest.", "The optical frequencies at Γ are without the shift of the longitudinal modes.", "The zone's boundary is listed only where a wave doubles the cell.", "The dispersion's lines are in the reciprocal axes of the conventional cell, and run from Γ up to the wave that doubles the primitive cell. A point with * is interpolated, which is least sure for the lowest branches, and can make a real mode imaginary. At ζ = 0 the longitudinal modes have their shift for that direction. On a superlattice under 10 Å across, a low mode with * can be off by half or more, as one was in our test of HfVGe. The moments make some equivalent directions unlike. Each line is only one of those, and its indices don't say which.", "A negative frequency is an imaginary one.", "Wavevectors q are in the reciprocal axes of the conventional cell.", "The remaining notes are on the crystal's structure and ground state.", "r²SCAN can choose the wrong magnetic order, or give one to a crystal that really has none."], "caution": "Some of these results are doubtful; see the notes after them.", "structure": {"cell": {"a": 3.808, "c": 18.622}, "sites": [["Ca", "2a", 0, 0, 0], ["Ca", "4e", 0, 0, 0.1671], ["Cu", "4e", 0, 0, 0.4179], ["O", "8g", 0, 0.5, 0.086], ["F", "4e", 0, 0, 0.2876]], "relaxed_in": "r²SCAN", "starting_structure": "a calculated one from the Open Quantum Materials Database"}, "values": {"has_imaginary_modes": true, "most_imaginary_frequency_cm-1": -135, "most_imaginary_at": "q = (1/2, 1/2, 0)", "highest_frequency_cm-1": 699, "optical_frequencies_at_gamma_cm-1": [-95, -95, 33, 33, 131, 131, 132, 149, 149, 178, 200, 201, 201, 213, 213, 266, 273, 278, 318, 337, 357, 357, 365, 365, 429, 445, 645, 645, 647, 647], "highest_longitudinal_frequency_at_gamma_cm-1": 699, "frequencies_at_zone_boundary_cm-1": {"q = (1/2, 1/2, 0)": [-135, -130, 58, 70, 137, 162, 171, 172, 182, 190, 191, 195, 197, 203, 212, 215, 241, 254, 256, 263, 272, 333, 336, 337, 341, 349, 351, 464, 492, 492, 494, 643, 646], "q = (0, 0, 1)": [-95, -95, -38, -38, 64, 64, 102, 108, 108, 110, 177, 177, 182, 182, 189, 200, 210, 218, 218, 273, 324, 357, 357, 361, 365, 365, 396, 447, 505, 645, 645, 647, 647], "q = (1/2, 0, 1/2)": [31, 68, 85, 85, 112, 121, 122, 129, 139, 172, 196, 201, 201, 218, 232, 240, 247, 264, 292, 298, 300, 312, 331, 338, 346, 349, 350, 414, 435, 585, 593, 628, 632]}, "dispersion_cm-1": {"(ζ, 0, 0)": {"ζ = 0": [-95, -44, 0, 0, 0, 33, 33, 131, 131, 132, 149, 150, 178, 200, 201, 201, 213, 234, 266, 273, 278, 318, 337, 357, 365, 365, 401, 429, 445, 645, 645, 647, 699], "ζ = 1/2*": [31, 67, 85, 85, 115, 121, 122, 126, 139, 172, 196, 201, 201, 222, 230, 233, 253, 262, 292, 297, 303, 310, 331, 338, 346, 349, 350, 414, 435, 585, 593, 628, 632], "ζ = 1": [-95, -95, -38, -38, 64, 64, 102, 108, 108, 110, 177, 177, 182, 182, 189, 200, 210, 218, 218, 273, 324, 357, 357, 361, 365, 365, 396, 447, 505, 645, 645, 647, 647]}, "(ζ, ζ, 0)": {"ζ = 0": [-95, -44, 0, 0, 0, 33, 33, 131, 131, 132, 149, 150, 178, 200, 201, 201, 213, 234, 266, 273, 278, 318, 337, 357, 365, 365, 401, 429, 445, 645, 645, 647, 699], "ζ = 1/4*": [-107, 41, 52, 64, 95, 131, 133, 156, 172, 179, 189, 206, 208, 213, 227, 245, 256, 256, 258, 275, 277, 288, 303, 305, 327, 339, 365, 439, 455, 573, 574, 658, 674], "ζ = 1/2": [-135, -130, 58, 70, 137, 162, 171, 172, 182, 190, 191, 195, 197, 203, 212, 215, 241, 254, 256, 263, 272, 333, 336, 337, 341, 349, 351, 464, 492, 492, 494, 643, 646]}, "(0, 0, ζ)": {"ζ = 0": [-95, -95, 0, 0, 0, 33, 33, 131, 131, 132, 149, 149, 179, 200, 201, 201, 213, 213, 273, 278, 289, 337, 357, 357, 365, 365, 420, 445, 500, 645, 645, 647, 647], "ζ = 1/2*": [-95, -95, -31, -31, 52, 52, 59, 118, 118, 128, 162, 162, 181, 194, 194, 200, 216, 216, 237, 273, 319, 343, 357, 357, 365, 365, 409, 446, 502, 645, 645, 647, 647], "ζ = 1": [-95, -95, -38, -38, 64, 64, 102, 108, 108, 110, 177, 177, 182, 182, 189, 200, 210, 218, 218, 273, 324, 357, 357, 361, 365, 365, 396, 447, 505, 645, 645, 647, 647]}}, "density_of_states": {"bin_width_cm-1": 40, "percent_of_modes": [1, 6, 5, 8, 12, 14, 9, 9, 11, 2, 3, 2, 1, 1, 2, 3, 5, 0], "percent_imaginary": 4.7}, "mean_frequency_cm-1": null, "zero_point_energy_meV_per_atom": null, "vibrational_entropy_J_per_K_mol_atoms": null, "isochoric_heat_capacity_J_per_K_mol_atoms": null}, "ground_state": {"method": "r²SCAN", "program": "our DFT code", "energy_above_hull_meV_per_atom": 68, "magnetic_order": "antiferromagnetic"}, "notes_on_the_results": {"notes": ["There are imaginary modes at 4 of the 5 wavevectors that were calculated. The lowest calculated mode is 135i cm⁻¹ at q = (1/2, 1/2, 0). It has 80% of its kinetic energy on F and 13% on Ca, and moves the atoms mostly perpendicular to c. F moves furthest. So the crystal would distort at 0 K, unless zero-point motion prevents it. Heat can make such a structure stable, which harmonic phonons can't show.", "The sums over the modes don't count as values, since they need every mode to be real. With every imaginary mode, which is 4.7% of all, taken as a real one of the same size, the sums over the zone give a mean frequency of 274 cm⁻¹, a zero-point energy of 51.0 meV per atom, and at 298 K an entropy of 25.1 and a heat capacity of 21.1 J/(K·mol of atoms).", "The forces are those of its calculated antiferromagnetic order at 0 K.", "The remaining notes are on the crystal's structure and ground state.", "Without a U, the gap in r²SCAN of a compound with moments on an open d shell can be several times too narrow."]}, "run_times": {"this_property": ["Our DFT code, r²SCAN single point, 49 runs (spin-polarised): from 26 s (22 atoms, 256 k-points) to 6.7 min (44 atoms, 128 k-points) on 16 vCPUs, summing to 2.1 h.", "Our DFT code, PBEsol+U single point, 4 runs (22 atoms, spin-polarised): from 10 s (24 k-points, light settings) to 27 s (36 k-points) on 4 vCPUs (Intel Xeon), summing to 81 s.", "Our DFT code, PBEsol+U search for the lowest filling of the orbitals, 2 runs (22 atoms, 15 k-points, spin-polarised, light settings): 18 to 28 s each on 4 vCPUs (Intel Xeon).", "Our DFT code, PBEsol+U relaxation, 2 runs (22 atoms, spin-polarised): 13 s (144 k-points, 2 steps) and 18 s (36 k-points, 7 steps) on 16 vCPUs (Intel Xeon).", "Our DFT code, PBEsol+U single point with band energies, 2 runs (22 atoms, 144 k-points, spin-polarised): 18 s (bands at 46 k-points) and 37 s (bands at 99 k-points) on 16 vCPUs (Intel Xeon).", "Our DFT code, PBEsol+U DFPT permittivity and Born charges with their ground state (22 atoms, 75 k-points, 6×6×6 k-mesh for the density and further k-points of its own for the field's response, spin-polarised): 2.1 min on 16 vCPUs (Intel Xeon).", "phonopy, phonon spectrum and thermal properties from given force constants (11 atoms): 3 s on 4 vCPUs (AMD EPYC).", "phonopy, phonon density of states from given force constants (11 atoms): 3 s on 4 vCPUs (AMD EPYC).", "phonopy, phonon dispersion from given force constants (11 atoms): 2 s on 4 vCPUs (AMD EPYC).", "Together these used 35 vCPU-hours."]}}